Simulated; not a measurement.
{"formula": "Ti4VSi3", "space_group": "I4/mcm", "property": "relaxed structure and formation energy", "method": {"name": "r²SCAN", "program": "dft", "known_error": "On alloys and other crystals with few anions or none in our tests, it missed measured formation enthalpies by 0.05 eV per atom and volumes by 1.5% on average. Its competing phases and elements may have used any of our builds. Put on one zero, their energies agreed within 0.13 meV per atom in nine of ten, but about one magnetic run in fifty ended in another state."}, "notes": ["A learned potential took the relaxation's first steps, and DFT finished it. No distortion of lower symmetry was looked for, except any that an order of spins or orbitals brings, so the crystal may be unstable against one.", "The hull is built from a list of measured and predicted phases of these elements, in the same method. Most of those were relaxed by a learned potential and then loosely by DFT, which in a few left the potential's cell as it was.", "In our tests the cohesive energies of 22 transition metals missed by 0.4 eV per atom on average, and a compound carries its elements' errors in proportion.", "The states at the Fermi level are averaged over about 0.1 eV.", "A label such as Si1 counts that element's sites, in the structure's order.", "The formation energy is relative to ω-Ti (lower in r²SCAN than its usual form), bcc V and diamond Si.", "Our list of phases has no other structure of this formula, so none was compared."], "values": {"formation_energy_eV_per_atom": -0.781, "energy_above_hull_meV_per_atom": 20, "cohesive_energy_eV_per_atom": 5.46, "band_gap_eV": 0.0, "states_at_fermi_level_per_eV_per_atom": 0.66, "unenhanced_sommerfeld_coefficient_mJ_per_K2_per_mol_of_atoms": 1.56, "density_g_per_cm3": 4.63, "volume_Å3_per_atom": 14.66, "magnetic_order": "none", "dimensions_of_bonding": 3, "is_polar": false, "nearest_neighbours_Å": {"Si–Si": 2.45, "V–V": 2.45, "V–Si": 2.48, "Ti–Si": 2.6}, "neighbours": {"Ti": "6 Si at 2.60 to 2.83 Å, 7 Ti at 2.76 to 3.25 Å and 2 V at 3.10 Å", "V": "2 V at 2.45 Å, 4 Si at 2.48 Å and 8 Ti at 3.10 Å", "Si1": "2 Si at 2.45 Å and 8 Ti at 2.60 Å", "Si2": "2 V at 2.48 Å and 8 Ti (2 at 2.62, 2 at 2.65 and 4 at 2.83 Å)"}, "lowest_mixture_of_other_formulas": [{"formula": "Ti5Si3", "space_group": "P6_3/mcm", "share_of_atoms": 0.5, "formation_energy_eV_per_atom": -0.802, "structure_is_from": "the Materials Project"}, {"formula": "Ti3V2Si3", "space_group": "P6_3/mcm", "share_of_atoms": 0.5, "formation_energy_eV_per_atom": -0.799, "structure_is_from": "the Materials Project"}], "energy_above_that_mixture_meV_per_atom": 20}, "structure": {"cell": {"a": 9.793, "c": 4.891}, "sites": [["Ti", "16k", 0.0807, 0.2202, 0], ["V", "4b", 0, 0.5, 0.25], ["Si", "4a", 0, 0, 0.25], ["Si", "8h", 0.1561, 0.6561, 0]], "relaxed_in": "r²SCAN", "before_relaxation": {"source": "a calculated one from the Alexandria database", "space_group": "I4/mcm", "cell": {"a": 9.823, "c": 4.902}, "sites": [["Ti", "16k", 0.0804, 0.2202, 0], ["V", "4b", 0, 0.5, 0.25], ["Si", "4a", 0, 0, 0.25], ["Si", "8h", 0.1568, 0.6568, 0]]}}, "notes_on_the_results": {"notes": ["The relaxed crystal is itself among the listed phases, one from Alexandria.", "No lower state came from starting with parallel or opposed spins."]}, "run_times": {"relaxation_and_ground_state": ["The learned potential PET-OMat, first guess at the structure, which DFT may not use (16 atoms): 11 s on 4 vCPUs (AMD EPYC).", "r²SCAN single point, 10 runs: from 8 s (16 atoms, 160 k-points, light settings) to 38 s (32 atoms, 80 k-points, spin-polarised, light settings) on 4 vCPUs, summing to 2.6 min.", "r²SCAN single point (16 atoms, 160 k-points, spin-polarised, light settings): 31 s on 16 vCPUs (AMD EPYC).", "r²SCAN relaxation (16 atoms, 160 k-points, 4 steps): 19 s on 4 vCPUs (Intel Xeon 6975P-C).", "r²SCAN single point with band energies (16 atoms, 180 k-points, bands at 129 k-points): 44 s on 4 vCPUs (Intel Xeon 6975P-C).", "Together these used 24 vCPU-minutes."]}}